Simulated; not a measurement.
{"formula": "Y5Ni", "space_group": "C2/m", "property": "Bader charges", "method": {"name": "r²SCAN, with Bader's analysis of the density", "program": "our DFT code", "known_error": "In our tests on over 100 crystals, our DFT code's and VASP's mean charges of an element differed by 0.01 e in the median, and by about 0.3 e at most, in perchlorates, where our DFT code's match a calculation with all the electrons."}, "notes": ["Sites are numbered by element in the order of the structure's list, and are given only where an element's atoms differ by 0.05 e or more.", "A Bader charge is not an oxidation state: in a salt it's usually smaller, and in an alloy it also counts how the atoms share the space.", "Our own script averages the atoms' charges, and gives any maximum of the density on a bond between two like atoms of a non-metal or metalloid to those atoms.", "Electrons between the atoms, as in an electride, count as an atom's unless the density has a maximum there."], "caution": "The crystal's structure or ground state is in some doubt; see the notes after the results.", "structure": {"cell": {"a": 12.181, "b": 3.58, "c": 8.573, "beta": 112.38}, "sites": [["Y", "2a", 0, 0, 0], ["Y", "4i", 0.3304, 0, 0.2105], ["Y", "4i", 0.3735, 0, 0.6206], ["Ni", "2c", 0, 0, 0.5]], "relaxed_in": "r²SCAN", "starting_structure": "a calculated one from the Alexandria database"}, "values": {"mean_charges_e": {"Y": 0.48, "Ni": -2.41}, "charges_of_unlike_sites_e": {"Y1": 0.25, "Y2": 0.68, "Y3": 0.4}, "mean_basin_volumes_Å3": {"Y": 28.1, "Ni": 32.1}}, "ground_state": {"method": "r²SCAN", "program": "our DFT code", "energy_above_hull_meV_per_atom": 90, "magnetic_order": "antiferromagnetic", "kind_of_order_is_decided_in_this_method": false}, "notes_on_the_results": {"notes": ["The remaining notes are on the crystal's structure and ground state.", "The magnetic order is undecided, since the lowest states are too close to rank with confidence. DFT often gives a metal weak moments that the real one lacks, so this one's may not be real."]}, "run_times": {"this_property": ["Our DFT code, r²SCAN single point with Bader charges (12 atoms, 288 k-points, spin-polarised): 3.3 min on 16 vCPUs (AMD EPYC)."]}}